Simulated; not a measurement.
{"formula": "TlCuMn2Cl8", "space_group": "P-3", "property": "Bader charges", "method": {"name": "r²SCAN+U+rVV10 (U = 1.7 eV on Mn), with Bader's analysis of the density", "program": "our DFT code", "known_error": "In our tests on over 100 crystals, our DFT code's and VASP's mean charges of an element differed by 0.01 e in the median, and by about 0.3 e at most, in perchlorates, where our DFT code's match a calculation with all the electrons."}, "notes": ["Sites are numbered by element in the order of the structure's list, and are given only where an element's atoms differ by 0.05 e or more.", "A Bader charge is not an oxidation state: in a salt it's usually smaller, and in an alloy it also counts how the atoms share the space.", "Our own script averages the atoms' charges, and gives any maximum of the density on a bond between two like atoms of a non-metal or metalloid to those atoms.", "The values leave out spin–orbit coupling.", "The remaining notes are on the crystal's structure and ground state.", "r²SCAN binds monovalent Cu in halides too weakly against divalent Cu and the metal, by 0.3 to 0.5 eV for each Cu atom in our tests against measurement. So it makes the real CuCl, CuBr and CuI unstable, and halides with less Cu too stable.", "r²SCAN+U+rVV10 can choose the wrong magnetic order, or give one to a crystal that really has none."], "caution": "The crystal's structure or ground state is in some doubt; see the notes after the results.", "values": {"mean_charges_e": {"Tl": 0.8, "Cu": 1.1, "Mn": 1.44, "Cl": -0.6}, "charges_of_unlike_sites_e": {"Cl1": -0.66, "Cl2": -0.58}, "mean_basin_volumes_Å3": {"Tl": 31.0, "Cu": 9.5, "Mn": 13.1, "Cl": 27.5}}, "structure": {"cell": {"a": 6.21, "c": 8.587}, "sites": [["Tl", "1a", 0, 0, 0], ["Cu", "1b", 0, 0, 0.5], ["Mn", "2d", "1/3", "2/3", 0.2687], ["Cl", "2d", "1/3", "2/3", 0.0027], ["Cl", "6g", -0.0259, 0.2931, 0.3382]], "relaxed_in": "r²SCAN+U+rVV10 (U = 1.7 eV on Mn)", "starting_structure": "a calculated one from the Alexandria database"}, "ground_state": {"method": "r²SCAN+U+rVV10", "program": "our DFT code", "energy_above_hull_meV_per_atom": 110, "magnetic_order": "ferrimagnetic"}, "notes_on_the_results": {"notes": ["The remaining notes are on the crystal's structure and ground state.", "The crystal has moments on Cu, which has no U, and in our tests on such compounds so narrow a gap in r²SCAN+U+rVV10 was typically a seventh of HSE06's."]}, "run_times": {"this_property": ["Our DFT code, r²SCAN+U+rVV10 single point with Bader charges (12 atoms, 144 k-points, spin-polarised): 29 s on 16 vCPUs (Intel Xeon)."]}}